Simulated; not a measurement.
{"formula": "Na2BiIO6", "space_group": "P2_1/c", "property": "effective masses", "method": {"name": "r²SCAN without spin–orbit coupling or phonons, as the bare bands' conductivity masses, averaged over each edge's carriers at 300 K", "program": "The DFT code and BoltzTraP2 26.3.1", "known_error": "Without spin–orbit coupling, masses in compounds of Tl, Pb, Bi, Po or At can be far off, and in our tests on two lead chalcogenides were about four times the measured ones or more."}, "notes": ["A carrier's mass is the harmonic mean over directions.", "The distance to the next band is the least at one k-point, among the states within 0.1 eV of the edge.", "Spin–orbit coupling on its heavy atoms can change the masses markedly.", "Coordinates of k are in the reciprocal axes of the conventional cell.", "The remaining notes are on the crystal's structure and ground state.", "With spin–orbit coupling a gap in r²SCAN is usually too narrow, so it needn't be nearer the real one than the gap without."], "structure": {"cell": {"a": 5.617, "b": 5.78, "c": 9.814, "beta": 124.91}, "sites": [["Na", "4e", 0.2575, 0.0465, 0.7461], ["Bi", "2a", 0, 0, 0], ["I", "2d", 0.5, 0, 0.5], ["O", "4e", 0.1725, 0.0479, 0.2798], ["O", "4e", 0.2734, 0.6745, 0.0487], ["O", "4e", 0.4014, 0.2291, 0.0653]], "relaxed_in": "r²SCAN", "starting_structure": "a calculated one from the Alexandria database"}, "values": {"electron_mass_mₑ": 0.61, "electron_masses_by_direction_mₑ": {"along b": 0.53, "at 12° from [10−1]": 0.55, "at 23° from the normal to the ab plane": 0.82}, "electron_density_of_states_mass_mₑ": 0.69, "effective_density_of_conduction_states_at_300_K_per_cm3": 1.4e+19, "conduction_bottom_at": "zone-boundary point k = (0.5, 0, −1)", "distance_to_the_next_conduction_band_eV": 0.02, "hole_mass_mₑ": 1.6, "hole_masses_by_direction_mₑ": {"along b": 1.1, "at 6° from a": 1.6, "at 6° from the normal to the ab plane": 3.1}, "hole_density_of_states_mass_mₑ": 2.6, "effective_density_of_valence_states_at_300_K_per_cm3": 1.1e+20, "valence_top_at": "zone-boundary point k = (0.5, 0.5, −0.5)", "distance_to_the_next_valence_band_eV": 0.0}, "ground_state": {"method": "r²SCAN", "program": "dft", "energy_above_hull_meV_per_atom": 0, "magnetic_order": "none"}, "notes_on_the_results": {"notes": ["Two bands meet at the valence top, to within 5 meV.", "The remaining notes are on the crystal's structure and ground state.", "Without spin–orbit coupling, a wide gap in r²SCAN of an oxide of Bi is typically within about 10% of the measured edge of absorption."]}, "run_times": {"this_property": ["r²SCAN single point with band energies, 5 runs (20 atoms, 36 k-points): from 11 s (bands at 63 k-points) to 34 s (bands at 320 k-points) on 16 vCPUs, summing to 99 s.", "r²SCAN single point with band energies (20 atoms, 36 k-points, bands at 5 k-points): 20 s on 4 vCPUs (Intel Xeon).", "BoltzTraP2, band interpolation and Boltzmann transport (20 atoms, 4 bands, 570 irreducible k-points): 30 s on 4 vCPUs (Intel Xeon).", "Together these used 30 vCPU-minutes."]}}